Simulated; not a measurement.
{"formula": "Sb2Se3", "space_group": "Fdd2", "property": "spin–orbit splittings at the band edges", "method": {"name": "r²SCAN with spin–orbit coupling", "program": "dft", "known_error": "In our tests on 11 semiconductors with no atom heavier than tellurium, r²SCAN's split-off energies were typically 5% under the measured ones (in Carrier and Wei, arXiv:cond-mat/0403409), while its gaps are usually too narrow, and its spin splittings have had only one test against measurement (Sakano et al., arXiv:1205.3005)."}, "notes": ["The bands, and so the gap, were made self-consistent with spin–orbit coupling, with no atom moved.", "Coordinates of k are in the reciprocal axes of the conventional cell.", "The remaining notes are on the crystal's structure and ground state.", "The ground state's two gaps alone don't show whether spin–orbit coupling has inverted the bands.", "With spin–orbit coupling a gap in r²SCAN+rVV10 is usually too narrow, unless the bands are inverted, so it needn't be nearer the real one than the gap without."], "caution": "Some of these results are doubtful; see the notes after them.", "structure": {"cell": {"a": 12.58, "b": 13.102, "c": 6.902}, "sites": [["Sb", "16b", 0.1213, 0.1967, 0], ["Se", "8a", 0, 0, 0.0743], ["Se", "16b", 0.0502, 0.1352, 0.6148]], "relaxed_in": "r²SCAN+rVV10", "starting_structure": "a calculated one from the Alexandria database"}, "values": {"r²SCAN_gap_without_the_coupling_eV": 0.32, "r²SCAN_gap_with_the_coupling_eV": 0.18, "valence_top_at": "near k = (0, 0.85, 0)", "conduction_bottom_at": "near k = (0, 0.88, 0)", "valence_spin_splitting_meV": 33, "conduction_spin_splitting_meV": 170}, "measured": ["Measured on Sb2Se3 (Pnma): band gap 1.16 eV (indirect, optical absorption threshold).", "Measured on Sb2Se3 (phase not stated): band gap 1.2 eV (direct, approximate value).", "Measured on Sb2Se3 (Pnma): band gap 1.15 eV."], "ground_state": {"method": "r²SCAN+rVV10", "program": "dft", "energy_above_hull_meV_per_atom": 107, "magnetic_order": "none"}, "notes_on_the_results": {"notes": ["In so narrow a gap the coupling may have inverted the bands, which this calculation doesn't check.", "Without the coupling, neither edge is a threefold level that lies clear of the other bands, so no split-off energy is given.", "Spins at the valence edge: the band's two branches lie 33 meV apart. The edge lies 0.070 Å⁻¹ from the zone-boundary point k = (0, 1, 0), where time reversal makes them meet, and 254 meV higher than the band there. That is more than the splitting, so the edge has been moved by something else, and no linear coefficient describes it.", "Spins at the conduction edge: the band's two branches lie 172 meV apart. The edge lies 0.056 Å⁻¹ from the zone-boundary point k = (0, 1, 0), where time reversal makes them meet, and 177 meV lower than the band there. That is more than the splitting, so the edge has been moved by something else, and no linear coefficient describes it. Close to that point the band's branches part by 2αk, with α of 4.20 eV Å along [0 1 0] and next to nothing across it, which doesn't count as the edge's.", "The remaining notes are on the crystal's structure and ground state.", "The crystal lies 107 meV per atom above another structure of this formula, a measured one (COD 1537807) in space group Pnma, whose strongest bonds, judged by their lengths, form chains.", "In r²SCAN+rVV10, a gap as narrow as this crystal's is often half the real one, or less."]}, "run_times": {"this_property": ["r²SCAN single point, 2 runs (10 atoms): 10 s (32 k-points) and 27 s (160 k-points) on 4 vCPUs (AMD EPYC).", "r²SCAN single point with band energies, 2 runs (10 atoms, 96 k-points): 14 s (bands at 67 k-points) and 24 s (bands at 96 k-points) on 16 vCPUs (AMD EPYC).", "r²SCAN single point with band energies, 3 runs (10 atoms, 96 k-points): from 28 s (bands at 29 k-points) to 34 s (bands at 51 k-points) on 4 vCPUs (AMD EPYC), summing to 91 s.", "r²SCAN+SOC single point with band energies (10 atoms, 4×4×4 k-mesh, with a search for the band edges over many further k-points): 54 s on 16 vCPUs (AMD EPYC).", "Together these used 33 vCPU-minutes."]}}